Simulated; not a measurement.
{"formula": "MnPt2Au6", "space_group": "C2/m", "property": "Mössbauer parameters", "of": {"nucleus": "197Au"}, "method": {"name": "r²SCAN", "program": "dft", "known_error": "Those of linear gold(I) were 11 to 38% too small, and those of square-planar gold(III) up to 1.9 mm/s off, most of all where the measured one is near zero. These runs use the DFT code's usual PAW data, as the ground state did."}, "notes": ["The hyperfine field rests on the calculated magnetic order, leaves out its orbital and dipolar parts, which can be as large, and isn't given as a value. It has hardly been tested at this nucleus, and may be several times off.", "Spin–orbit coupling is left out, which can move the gradients at and beside Pt and Au. In our tests it moved some heavy elements' by next to nothing, and Bi's in Bi₂Se₃ by over half.", "The gradients are those of the magnetic state, whose order, uneven filling of the orbitals or slight distortion can give a site a gradient or an asymmetry that the structure's symmetry forbids.", "The remaining notes are on the crystal's structure and ground state.", "r²SCAN can give a metal moments that are too large, or that the real one lacks, and can choose the wrong order."], "caution": "Some of these results are doubtful; see the notes after them.", "values": {"sites": {"Au1": {"isomer_shift_mm_per_s": null, "quadrupole_splitting_mm_per_s": -0.56, "Vzz_1e21_V_per_m2": -4.89, "asymmetry": 0.74, "Vzz_axis": "along b", "contact_hyperfine_field_T": null}, "Au2": {"isomer_shift_mm_per_s": null, "quadrupole_splitting_mm_per_s": 0.46, "Vzz_1e21_V_per_m2": 4.06, "asymmetry": 0.65, "Vzz_axis": "at 46° to its shortest bond (to Au)", "contact_hyperfine_field_T": null}, "Au3": {"isomer_shift_mm_per_s": null, "quadrupole_splitting_mm_per_s": -0.94, "Vzz_1e21_V_per_m2": -8.46, "asymmetry": 0.55, "Vzz_axis": "at 45° to its shortest bond (to Pt)", "contact_hyperfine_field_T": null}}}, "structure": {"cell": {"a": 12.281, "b": 3.991, "c": 6.427, "beta": 107.44}, "sites": [["Mn", "2a", 0, 0, 0], ["Pt", "4i", 0.4485, 0, 0.6732], ["Au", "4i", 0.1096, 0, 0.6689], ["Au", "4i", 0.2203, 0, 0.3327], ["Au", "4i", 0.3386, 0, 0.9972]], "relaxed_in": "r²SCAN", "starting_structure": "a calculated one from the Alexandria database"}, "ground_state": {"method": "r²SCAN", "program": "dft", "energy_above_hull_meV_per_atom": 61, "magnetic_order": "antiferromagnetic"}, "notes_on_the_results": {"notes": ["The parameters are for atoms at rest. Velocities are for the γ ray of 77.3 keV. The splitting has the sign of eQVzz, for the ground level's tabulated quadrupole moment Q of +547 mb (Stone, IAEA, INDC(NDS)-0833, 2021). A site's number counts its element's sites in the structure's order.", "At Au1 the isomer shift comes out as −0.20 mm/s.", "At Au1 the calculation gives a contact hyperfine field of size 12.9 T.", "At Au2 the isomer shift comes out as −0.28 mm/s.", "At Au2, a coarser mesh of k-points changes the quadrupole splitting by 0.02 mm/s.", "At Au2 the calculation gives a contact hyperfine field of size 12.5 T.", "At Au3 the isomer shift comes out as +0.36 mm/s.", "At Au3 the calculation gives a contact hyperfine field of size 38.5 T.", "By Löwdin's projections in the DFT code, Au1's d orbitals hold 9.73 electrons, and dxy + dx²−y² − (dxz + dyz)/2 − dz² is 0.00, with z along the axis of Vzz; Au2's d orbitals hold 9.74 electrons, and dxy + dx²−y² − (dxz + dyz)/2 − dz² is −0.01, with z along the axis of Vzz; Au3's d orbitals hold 9.75 electrons, and dxy + dx²−y² − (dxz + dyz)/2 − dz² is +0.01, with z along the axis of Vzz. These counts move charge from anions to cations, so they compare only between sites with like neighbours, and to about 0.03 electron. A positive imbalance makes Vzz more positive, but uneven p orbitals, which aren't counted, often outweigh it.", "The isomer shift is against a source in Pt, from the density at the nucleus by a straight line that is fitted to the measured shifts of 12 sites. It misses those by nearly a fifth of their range, so the shift isn't given as a value."]}, "run_times": {"this_property": ["r²SCAN single point with electric field gradients (18 atoms, 735 k-points, spin-polarised): 3.4 min on 16 vCPUs (Intel Xeon).", "r²SCAN single point with electric field gradients on a coarser k-mesh as a check (18 atoms, 320 k-points, spin-polarised): 2.4 min on 16 vCPUs (Intel Xeon).", "r²SCAN single point (18 atoms, 320 k-points, spin-polarised): 2.7 min on 16 vCPUs (Intel Xeon).", "Together these used 2.2 vCPU-hours."]}}